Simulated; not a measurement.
{"formula": "CaFeSi2O6", "space_group": "C2/c", "property": "the elastic constants, and the bulk, shear and Young's moduli", "method": {"name": "small strains, starting from the crystal as relaxed in PBE+U (U = 3.5 eV on Fe)", "program": "our DFT code", "run_in": "PBE+U", "as_run": ["Our DFT code strained the relaxed crystal, in PBE+U."], "by_quantity": ["bulk modulus: PBE+U, Hill's mean"], "in_general": "The cell is strained slightly along each independent direction, its atoms are relaxed, and the elastic constants are read from the stresses, in the ground state's own method and magnetic order. The moduli are Hill's means for a dense polycrystal at 0 K. They say how a perfect crystal gives at first, and nothing of when it yields or breaks. Our DFT code, VASP or ABINIT gives the forces and stresses, and our own scripts fit the constants to them. Outside our DFT code they also relax the atoms, and they correct VASP's stress for its cutoff."}, "notes": ["Our DFT code strained the relaxed crystal, in PBE+U."], "caution": "Some of these results are doubtful; see the notes after them.", "values": {"bulk_modulus_in_GPa": 95, "shear_modulus_in_GPa": 40, "Young's_modulus_in_GPa": 106}, "structure": {"cell": {"a": 9.979, "b": 9.156, "c": 5.333, "beta": 105.34}, "sites": [["Ca", "4e", 0, 0.2027, 0.25], ["Fe", "4e", 0, 0.5931, 0.25], ["Si", "8f", 0.2119, 0.0919, 0.7632], ["O", "8f", 0.1196, 0.4086, 0.1545], ["O", "8f", 0.1352, 0.2446, 0.6744], ["O", "8f", 0.1505, 0.0171, -0.0007]], "relaxed_in": "PBE+U (U = 3.5 eV on Fe)", "starting_structure": "a measured one from the Crystallography Open Database"}, "notes_on_the_results": {"notes": ["Elastic constants in GPa (atoms relaxed under strains of about 1%, x along a and y in the plane of a and b): C₁₁ = 178, C₁₂ = 70.6, C₁₃ = 54.4, C₂₂ = 150, C₂₃ = 58.1, C₃₃ = 233, C₄₄ = 60.6, C₅₅ = 35.0, C₆₆ = 15.6, C₁₅ = 22.9, C₂₅ = 16.9, C₃₅ = 27.6, C₄₆ = −1.8.", "A polycrystal, by Hill's mean: bulk modulus 95.4 GPa, shear modulus 40.5 GPa, Young's modulus 106 GPa, Poisson's ratio 0.31. The crystal is so anisotropic that the mean is only a rough guide, since Reuss's and Voigt's bounds put the shear modulus between 33.5 and 47.4 GPa."]}, "run_times": {"this_calculation": ["Our DFT code, PBE+U relaxation in a fixed cell for the elastic constants, 9 runs (40 atoms, 54 k-points, spin-polarised): from 2.0 min (4 steps) to 9.0 min (8 steps) on 16 vCPUs, summing to 44 min."]}}